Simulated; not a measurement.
{"formula": "Ca3Cu2Au9", "space_group": "Immm", "property": "relaxed structure and formation energy", "method": {"name": "r²SCAN", "program": "dft", "known_error": "On alloys and other crystals with few anions or none in our tests, it missed measured formation enthalpies by 0.05 eV per atom and volumes by 1.5% on average. Its competing phases and elements may have used any of our builds. Put on one zero, their energies agreed within 0.13 meV per atom in nine of ten, but about one magnetic run in fifty ended in another state."}, "notes": ["A learned potential took the relaxation's first steps, and DFT finished it. No distortion of lower symmetry was looked for, except any that an order of spins or orbitals brings, so the crystal may be unstable against one.", "The values with spin–orbit coupling rest on a further run, with no atom moved. All the others leave it out.", "The hull is built from a list of measured and predicted phases of these elements, in the same method. Most of those were relaxed by a learned potential and then loosely by DFT, which in a few left the potential's cell as it was.", "In our tests the cohesive energies of 22 transition metals missed by 0.4 eV per atom on average, and a compound carries its elements' errors in proportion.", "The states at the Fermi level are averaged over about 0.1 eV.", "A label such as Ca1 counts that element's sites, in the structure's order.", "The formation energy is relative to fcc Ca, fcc Cu and fcc Au.", "Our list of phases has no other structure of this formula, so none was compared."], "values": {"formation_energy_eV_per_atom": -0.488, "energy_above_hull_meV_per_atom": 43, "cohesive_energy_eV_per_atom": 3.69, "band_gap_eV": 0.0, "states_at_fermi_level_per_eV_per_atom": 0.23, "unenhanced_sommerfeld_coefficient_mJ_per_K2_per_mol_of_atoms": 0.54, "density_g_per_cm3": 11.89, "volume_Å3_per_atom": 20.15, "magnetic_order": "none", "formation_energy_with_spin_orbit_eV_per_atom": -0.493, "band_gap_with_spin_orbit_eV": 0.0, "states_at_fermi_level_with_spin_orbit_per_eV_per_atom": 0.24, "dimensions_of_bonding": 3, "is_polar": false, "nearest_neighbours_Å": {"Cu–Au": 2.63, "Au–Au": 2.69, "Ca–Au": 3.12}, "neighbours": {"Ca1": "12 Au (8 at 3.23 and 4 at 3.37 Å)", "Ca2": "10 Au (4 at 3.12, 4 at 3.23 and 2 at 3.24 Å) and 2 Cu at 3.22 Å", "Cu": "8 Au (4 at 2.63, 2 at 2.72 and 2 at 2.98 Å) and 2 Ca at 3.22 Å", "Au1": "4 Au at 2.73 Å, 4 Cu at 2.98 Å and 4 Ca at 3.24 Å", "Au2": "2 Cu at 2.63 Å, 5 Au at 2.73 to 3.08 Å and 3 Ca (2 at 3.23 and 1 at 3.37 Å)", "Au3": "4 Au (1 at 2.69, 2 at 2.74 and 1 at 2.90 Å), 1 Cu at 2.72 Å and 4 Ca (2 at 3.12 and 2 at 3.23 Å)"}, "shortest_distances_of_other_pairs_Å": {"Ca–Ca": 3.87}, "lowest_mixture_of_other_formulas": [{"formula": "Ca2Au7", "space_group": "Cmcm", "share_of_atoms": 0.643, "formation_energy_eV_per_atom": -0.571, "structure_is_by_analogy": true}, {"formula": "CaAu2", "space_group": "Imma", "share_of_atoms": 0.214, "formation_energy_eV_per_atom": -0.763, "structure_is_from": "the Materials Project"}, {"formula": "Cu", "share_of_atoms": 0.143}], "energy_above_that_mixture_meV_per_atom": 43}, "structure": {"cell": {"a": 4.256, "b": 10.492, "c": 12.632}, "sites": [["Ca", "2a", 0, 0, 0], ["Ca", "4i", 0, 0, 0.3062], ["Cu", "4h", 0, 0.1991, 0.5], ["Au", "2d", 0.5, 0, 0.5], ["Au", "8l", 0, 0.2855, 0.1219], ["Au", "8l", 0, 0.3719, 0.34]], "relaxed_in": "r²SCAN", "before_relaxation": {"source": "a calculated one from the Alexandria database", "space_group": "Immm", "cell": {"a": 4.259, "b": 10.793, "c": 12.69}, "sites": [["Ca", "2a", 0, 0, 0], ["Ca", "4i", 0, 0, 0.3058], ["Cu", "4h", 0, 0.1974, 0.5], ["Au", "2d", 0.5, 0, 0.5], ["Au", "8l", 0, 0.288, 0.1244], ["Au", "8l", 0, 0.3739, 0.343]]}}, "notes_on_the_results": {"notes": ["No lower state came from starting with parallel spins."]}, "run_times": {"relaxation_and_ground_state": ["The learned potential PET-MAD, first guess at the structure, which DFT may not use (14 atoms): 11 s on 4 vCPUs (Intel Xeon).", "r²SCAN single point, 2 runs (14 atoms): 26 s (135 k-points, light settings) and 35 s (40 k-points, spin-polarised) on 4 vCPUs (Intel Xeon).", "r²SCAN single point, 3 runs (14 atoms): from 14 s (135 k-points, spin-polarised, light settings) to 22 s (324 k-points) on 16 vCPUs (Intel Xeon), summing to 54 s.", "r²SCAN relaxation, 2 runs (14 atoms, 6 steps): 29 s (135 k-points) and 60 s (324 k-points) on 16 vCPUs (Intel Xeon).", "r²SCAN single point with band energies (14 atoms, 160 k-points, bands at 135 k-points): 19 s on 16 vCPUs (Intel Xeon).", "r²SCAN single point with density of states (14 atoms, 81 k-points, 648-point k-mesh for the density of states): 15 s on 16 vCPUs (Intel Xeon).", "r²SCAN+SOC single point with density of states (14 atoms, 81 k-points, 648-point k-mesh for the density of states): 67 s on 16 vCPUs (Intel Xeon).", "Together these used 70 vCPU-minutes."]}}